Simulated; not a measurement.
{"formula": "BaCaMg2Au4", "space_group": "R-3m", "property": "electric field gradients and quadrupole couplings", "method": {"name": "r²SCAN", "program": "dft", "known_error": "These runs use's own PAW data, which differ from the ground state's."}, "notes": ["The gradients are for atoms at rest. Vzz is the tensor's principal value of largest size. A coupling is the size of eQVzz/h, for the isotope's tabulated quadrupole moment Q (Stone, IAEA, INDC(NDS)-0833, 2021). A site's number counts its element's sites in the structure's order.", "Spin–orbit coupling is left out, which can move the gradients at and beside Au. In our tests it moved some heavy elements' by next to nothing, and Bi's in Bi₂Se₃ by over half."], "caution": "Some of these results are doubtful; see the notes after them.", "values": {"sites": {"Ba": {"Vzz_1e21_V_per_m2": -9.91, "asymmetry": 0.0, "isotope": "137Ba", "quadrupole_coupling_size_MHz": 56.5, "highest_NQR_line_MHz": 28.3}, "Ca": {"Vzz_1e21_V_per_m2": -1.58, "asymmetry": 0.0, "isotope": "43Ca", "quadrupole_coupling_size_MHz": 1.56, "highest_NQR_line_MHz": 0.334}, "Mg": {"Vzz_1e21_V_per_m2": 2.52, "asymmetry": 0.0, "isotope": "25Mg", "quadrupole_coupling_size_MHz": 12.1, "highest_NQR_line_MHz": 3.64}, "Au1": {"Vzz_1e21_V_per_m2": 16.6, "asymmetry": 0.0, "Vzz_axis": "along c", "isotope": "197Au", "quadrupole_coupling_size_MHz": 220, "highest_NQR_line_MHz": 110}, "Au2": {"Vzz_1e21_V_per_m2": 21.6, "asymmetry": 0.0, "Vzz_axis": "along c (towards a neighbouring Ca)", "isotope": "197Au", "quadrupole_coupling_size_MHz": 286, "highest_NQR_line_MHz": 143}}}, "structure": {"cell": {"a": 4.684, "c": 31.086}, "sites": [["Ba", "3a", 0, 0, 0], ["Ca", "3b", 0, 0, 0.5], ["Mg", "6c", 0, 0, 0.2412], ["Au", "6c", 0, 0, 0.1105], ["Au", "6c", 0, 0, 0.4036]], "relaxed_in": "r²SCAN", "starting_structure": "a calculated one from the Alexandria database"}, "ground_state": {"method": "r²SCAN", "program": "dft", "energy_above_hull_meV_per_atom": 31, "magnetic_order": "none"}, "notes_on_the_results": {"notes": ["By Löwdin's projections in the DFT code, Au1's d orbitals hold 9.78 electrons, and dxy + dx²−y² − (dxz + dyz)/2 − dz² is −0.01, with z along the axis of Vzz; Au2's d orbitals hold 9.77 electrons, and dxy + dx²−y² − (dxz + dyz)/2 − dz² is +0.01, with z along the axis of Vzz. These counts move charge from anions to cations, so they compare only between sites with like neighbours, and to about 0.03 electron. A positive imbalance makes Vzz more positive, but uneven p orbitals, which aren't counted, often outweigh it.", "The gradient at Au1 and Au2 is less sure than the known error says. Those of linear gold(I) were 11 to 38% too small, and those of square-planar gold(III) up to 1.9 mm/s off, most of all where the measured one is near zero.", "At Ba, Ca and Mg, a coarser mesh of k-points may change the gradient by up to a quarter, or by 0.04 × 10²¹ V/m² where it is small."]}, "run_times": {"this_property": ["r²SCAN single point with electric field gradients (8 atoms, 2,700 k-points): 77 s on 4 vCPUs (Intel Xeon).", "r²SCAN single point with electric field gradients on a coarser k-mesh as a check (8 atoms, 968 k-points): 31 s on 4 vCPUs (Intel Xeon).", "r²SCAN single point (8 atoms, 578 k-points): 26 s on 4 vCPUs (AMD EPYC).", "Together these used 8.9 vCPU-minutes."]}}